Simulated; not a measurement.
{"formula": "BaMg2Ru2O7", "space_group": "I4/mmm", "property": "magnetocrystalline anisotropy and orbital moments", "method": {"name": "r²SCAN with spin–orbit coupling, by second variation with a local stand-in for r²SCAN's exchange–correlation kernel in the spins' response", "program": "dft", "known_error": "On 20 ferromagnetic metals in our tests, given their measured structures and orders, it had the measured easy direction for 15 and the anisotropy constant within a factor of two for 10, but another order can reverse its sign."}, "notes": ["These values belong to the calculated collinear order, which may well not be the real one, and another order would have others.", "The finest k-mesh has 1,944 points, with 153 empty bands and a smearing of 0.1 eV.", "An element's sites are numbered as they come in the structure.", "The remaining notes are on the crystal's structure and ground state.", "Without a U, r²SCAN can turn an insulating oxide or halide with moments into a metal.", "r²SCAN can give a metal moments that are too large, or that the real one lacks, and can choose the wrong order."], "caution": "The crystal's structure or ground state is in some doubt; see the notes after the results.", "values": {"anisotropy_constant_MJ_per_m3": null}, "structure": {"cell": {"a": 4.04, "c": 16.833}, "sites": [["Ba", "2a", 0, 0, 0], ["Mg", "4d", 0, 0.5, 0.25], ["Ru", "4e", 0, 0, 0.3845], ["O", "2b", 0, 0, 0.5], ["O", "4e", 0, 0, 0.2654], ["O", "8g", 0, 0.5, 0.1229]], "relaxed_in": "r²SCAN", "starting_structure": "a calculated one from the Alexandria database"}, "ground_state": {"method": "r²SCAN", "program": "dft", "energy_above_hull_meV_per_atom": 68, "magnetic_order": "antiferromagnetic", "kind_of_order_is_decided_in_this_method": false}, "notes_on_the_results": {"notes": ["None of the figures below is given as a value, since it is an oxide or a halide that comes out as a metal, which is often false and then spoils the anisotropy.", "Spin–orbit coupling is added to the collinear state by second variation. In r²SCAN the spin moments within atomic spheres are Ru ±1.14, O1 ±0.30, O3 ±0.17 μB.", "The spins come out lying in the plane at right angles to c. Along c they cost 0.50 meV per magnetic atom more, so K = −1.18 MJ/m³, to within about 0.19 from the k-points and their smearing.", "Orbital moments within atomic spheres, in second variation, with the spins along c and then along a, and positive where parallel to the atom's spin: Ru 0.013 and 0.023; O1 −0.004 and 0.009; O3 0.008 and 0.004 μB.", "In the calculated order, spins are parallel out to 4.04 Å, and opposed in all of the Ru–Ru pairs at 5.35 Å and in none at 5.61 Å. The real crystal's pattern can be another.", "The remaining notes are on the crystal's structure and ground state.", "The magnetic order is undecided, since the lowest states are too close to rank with confidence.", "The ground state leaves out spin–orbit coupling, which is strong on Ru, and can change or remove the moments, and with them the order and any gap."]}, "run_times": {"this_property": ["r²SCAN single point with force-theorem magnetic anisotropy, 2 runs (24 atoms, 243 k-points, spin-polarised): 2.1 min and 18 min (1,944-point k-mesh for the non-self-consistent bands) on 16 vCPUs (Intel Xeon).", "pymatgen, Ewald sums of magnetic dipoles: 1 s on 4 vCPUs (AMD EPYC).", "Together these used 5.3 vCPU-hours."]}}